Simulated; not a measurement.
{"formula": "CaSO4", "space_group": "Cmcm", "property": "Seebeck coefficient against doping and temperature", "of": {"carriers": "holes"}, "method": {"name": "Boltzmann equation at a constant relaxation time, on HSE06's bands with spin–orbit coupling, as our own script fitted them to its levels and r²SCAN's", "program": "The DFT code and BoltzTraP2 26.3.1"}, "notes": ["BoltzTraP2 interpolated the bands from 186 k-points that symmetry leaves distinct, and misses further points near the edges by about 1 meV.", "Each mass is that of one parabolic band with as many holes and the same conductivity or Seebeck coefficient.", "The values without an axis are for grains of all orientations side by side.", "While one sign of carrier conducts, the coefficient depends on how the relaxation time changes with energy, and not on its length. The second set of values has scattering in proportion to the density of states, which in doped crystals missed measurements by more, nearly always falling short, and sometimes had the wrong sign.", "Doping only moves the Fermi level in the static crystal's bands, which is crude at 10²¹ per cm³. Phonon drag and polarons are left out, and whether the crystal can be so doped or so heated isn't calculated.", "The remaining notes are on the crystal's structure and ground state.", "The gap in r²SCAN is typically 20 to 30% too narrow, by our tests."], "caution": "Some of these results are doubtful; see the notes after them.", "values": {"net_doping_per_cm3": [1e+18, 1e+19, 1e+20, 1e+21], "seebeck_coefficient_microvolt_per_K": {"300 K": [712, 513, 318, 147], "600 K": [812, 614, 416, 226], "900 K": [858, 660, 462, 266]}, "seebeck_coefficient_with_scattering_by_density_of_states_microvolt_per_K": {"300 K": [648, 450, 255, 80], "600 K": [745, 546, 349, 165], "900 K": [809, 610, 413, 223]}, "seebeck_coefficient_by_axis_microvolt_per_K": {"a": {"300 K": [695, 497, 301, 131], "600 K": [798, 600, 402, 214], "900 K": [849, 650, 452, 258]}, "b": {"300 K": [735, 537, 341, 166], "600 K": [834, 635, 438, 245], "900 K": [874, 676, 478, 281]}, "c": {"300 K": [748, 549, 353, 171], "600 K": [812, 614, 415, 216], "900 K": [844, 646, 448, 249]}}, "conductivity_over_relaxation_time_1e18_per_ohm_m_s": {"300 K": [0.0078, 0.078, 0.78, 7.4], "600 K": [0.0066, 0.066, 0.66, 6.3], "900 K": [0.0056, 0.056, 0.56, 5.4]}, "conductivity_over_relaxation_time_by_axis_1e18_per_ohm_m_s": {"a": {"300 K": [0.014, 0.14, 1.4, 12], "600 K": [0.011, 0.11, 1.1, 9.8], "900 K": [0.0086, 0.086, 0.86, 8.2]}, "b": {"300 K": [0.0067, 0.067, 0.68, 7.2], "600 K": [0.0068, 0.068, 0.68, 6.8], "900 K": [0.0064, 0.064, 0.64, 6.3]}, "c": {"300 K": [0.0023, 0.023, 0.23, 2.7], "600 K": [0.0023, 0.023, 0.23, 2.2], "900 K": [0.0019, 0.019, 0.19, 1.8]}}, "fermi_level_below_the_valence_band_top_eV": {"300 K": [-0.15, -0.09, -0.03, 0.05], "600 K": [-0.36, -0.24, -0.12, 0.01], "900 K": [-0.6, -0.42, -0.24, -0.05]}, "conductivity_mass_in_electron_masses": {"300 K": [3.6, 3.6, 3.6, 3.8], "600 K": [4.3, 4.3, 4.3, 4.5], "900 K": [5.0, 5.0, 5.0, 5.2]}, "seebeck_mass_in_electron_masses": {"300 K": [5.4, 5.4, 5.5, 5.9], "600 K": [5.9, 5.9, 5.9, 6.0], "900 K": [5.6, 5.6, 5.6, 5.6]}, "highest_power_factor_over_relaxation_time_1e10_W_per_m_K2_s": {"300 K": 16, "600 K": 32, "900 K": 38}, "doping_at_that_power_factor_per_cm3": {"300 K": 1e+21, "600 K": 1e+21, "900 K": 1e+21}, "seebeck_coefficient_at_that_power_factor_microvolt_per_K": {"300 K": 147, "600 K": 226, "900 K": 266}, "gap_of_these_bands_eV": 8.09}, "structure": {"cell": {"a": 7.005, "b": 6.203, "c": 7.011}, "sites": [["Ca", "4c", 0, 0.1495, 0.25], ["S", "4c", 0, 0.6531, 0.25], ["O", "8f", 0, 0.2036, 0.5813], ["O", "8g", 0.1702, 0.512, 0.25]], "relaxed_in": "r²SCAN", "starting_structure": "a measured one from the Crystallography Open Database"}, "ground_state": {"method": "r²SCAN", "program": "dft", "energy_above_hull_meV_per_atom": 0, "magnetic_order": "none"}, "notes_on_the_results": {"notes": ["The bands are r²SCAN's, corrected by a fit to HSE06's own levels at 54 k-points. Near the edges the fit misses a point that is left out of it by about 2 meV, on average.", "The bands have a gap of 8.09 eV, against a gap of 6.92 eV in r²SCAN with spin–orbit coupling.", "Within 0.3 eV of their top, the valence bands have maxima at the zone-boundary point k = (1, 0, 0) (one valley), at the zone-boundary point k = (1, 0, 0.5) (one valley, 0.05 eV lower), at the zone-boundary point k = (0.5, 0.5, 0) (2 valleys, 0.07 eV lower) and at a point near k = (0.76, 0.29, 0) (4 valleys, 0.15 eV lower). Here k is in the reciprocal axes of the conventional cell. Valleys with a barrier of under 15 meV between them count as one.", "The highest power factor is sought among the dopings of 10¹⁷ to 10²¹ per cm³ that give the coefficient the carriers' own sign, and leave the Fermi level within 0.5 eV of the gap. At 300, 600 and 900 K it is still rising at one of those limits."], "on_the_method": {"known_error": "In our only tests with gaps over 1 eV in r²SCAN, on three oxides and TiCoSb, whose gaps reach 2.2 eV, it fell short of all 14 measured coefficients, typically by a third."}}, "run_times": {"this_property": ["r²SCAN+SOC single point with band energies, 4 runs (12 atoms, 72 k-points): from 8 s (bands at 12 k-points) to 22 s (bands at 142 k-points) on 16 vCPUs (AMD EPYC), summing to 54 s.", "Gaussian-process model of a hybrid's correction to the bands, 3 runs: 2 s each on 4 vCPUs, summing to 6 s.", "HSE06+SOC single point with band energies, 2 runs (12 atoms, 32 k-points, light settings): 71 s (bands at 19 k-points) and 76 s (bands at 23 k-points) on 16 vCPUs (AMD EPYC).", "BoltzTraP2, band interpolation and Boltzmann transport (12 atoms, 9 bands, 186 irreducible k-points): 5 s on 4 vCPUs (AMD EPYC).", "BoltzTraP2, band interpolation and search for valleys (12 atoms, 9 bands, 186 irreducible k-points): 2 s on 4 vCPUs (Intel Xeon).", "Together these used 54 vCPU-minutes."]}}